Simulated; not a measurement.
{"formula": "MnPd2Te6", "space_group": "C2/m", "property": "electric field gradients and quadrupole couplings", "method": {"name": "r²SCAN+rVV10", "program": "our DFT code", "known_error": "In our tests on 74 crystals, none a known magnet or with a U, 83 quadrupole couplings lay typically 10% from the measured ones, but small ones can be far off, and in four salts with nearly degenerate d orbitals Fe's Mössbauer splittings were mostly 1.6 to 3 times too large."}, "notes": ["The gradients are for atoms at rest. Vzz is the tensor's principal value of largest size. A coupling is the size of eQVzz/h, for the isotope's tabulated quadrupole moment Q (Stone, IAEA, INDC(NDS)-0833, 2021). A site's number counts its element's sites in the structure's order.", "Spin–orbit coupling is left out, which can move the gradients at and beside Te. In our tests it moved some heavy elements' by next to nothing, and Bi's in Bi₂Se₃ by over half.", "The gradient at Pd is what is left of large parts that cancel. In our repeats of gradients over 0.3 × 10²¹ V/m² that passed our other checks, our DFT code's and VASP's sizes differed by over a quarter at 3 of 36 sites of Pd and 12 of 55 of Pt.", "The gradients are those of the magnetic state, whose order, uneven filling of the orbitals or slight distortion can give a site a gradient or an asymmetry that the structure's symmetry forbids. Where it makes a site's atoms differ, the largest is given. An NQR line leaves out the hyperfine field of that order, which would split it.", "The remaining notes are on the crystal's structure and ground state.", "r²SCAN+rVV10 can give a metal moments that are too large, or that the real one lacks, and can choose the wrong order."], "caution": "Some of these results are doubtful; see the notes after them.", "values": {"sites": {"Mn": {"Vzz_1e21_V_per_m2": 0.69, "asymmetry": 0.13, "Vzz_axis": "along a", "isotope": "55Mn", "quadrupole_coupling_size_MHz": 5.54, "highest_NQR_line_MHz": 1.66}, "Pd": {"Vzz_1e21_V_per_m2": 1.48, "asymmetry": 0.91, "isotope": "105Pd", "quadrupole_coupling_size_MHz": 23.6, "highest_NQR_line_MHz": 6.33}, "Te1": {"Vzz_1e21_V_per_m2": -18.5, "asymmetry": 0.76}, "Te2": {"Vzz_1e21_V_per_m2": 11.9, "asymmetry": 0.86}, "Te3": {"Vzz_1e21_V_per_m2": 4.31, "asymmetry": 0.56}}}, "structure": {"cell": {"a": 12.014, "b": 3.979, "c": 11.079, "beta": 115}, "sites": [["Mn", "2a", 0, 0, 0], ["Pd", "4i", 0.3344, 0, 0.6681], ["Te", "4i", 0.0015, 0, 0.7567], ["Te", "4i", 0.3302, 0, 0.9093], ["Te", "4i", 0.3306, 0, 0.4252]], "relaxed_in": "r²SCAN+rVV10", "starting_structure": "a calculated one from the Alexandria database"}, "ground_state": {"method": "r²SCAN+rVV10", "program": "our DFT code", "energy_above_hull_meV_per_atom": 55, "magnetic_order": "ferromagnetic", "kind_of_order_is_decided_in_this_method": false}, "notes_on_the_results": {"notes": ["By Löwdin's projections, Mn's d orbitals hold 5.49 electrons, and dxy + dx²−y² − (dxz + dyz)/2 − dz² is 0.00, with z along the axis of Vzz. These counts move charge from anions to cations, so they compare only between sites with like neighbours, and to about 0.03 electron. A positive imbalance makes Vzz more positive, but uneven p orbitals, which aren't counted, often outweigh it.", "At Pd, Te1, Te2 and Te3, a coarser mesh of k-points may change the gradient by up to a quarter, or by 0.04 × 10²¹ V/m² where it is small.", "Where the asymmetry is near 1, Vzz's sign and axis say little.", "The remaining notes are on the crystal's structure and ground state.", "The magnetic order is undecided, since the lowest states are too close to rank with confidence."]}, "run_times": {"this_property": ["Our DFT code, r²SCAN+rVV10 single point with electric field gradients, 2 runs (9 atoms, spin-polarised): 2.0 min (800 k-points) and 3.5 min (1,800 k-points) on 16 vCPUs (AMD EPYC).", "Our DFT code, r²SCAN+rVV10 single point (9 atoms, 600 k-points, spin-polarised): 96 s on 16 vCPUs (AMD EPYC).", "Together these used 1.9 vCPU-hours."]}}